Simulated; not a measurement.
{"formula": "LaBr3", "space_group": "P6_3/m", "property": "the band gap in LAK, TASK, mTASK or HLE17, semilocal stand-ins for a hybrid", "method": {"name": "a meta-GGA made for gaps, starting from the crystal as relaxed in r²SCAN+rVV10", "program": "GPAW 26.7.0", "settings": {"functional": "HLE17"}, "run_in": "HLE17", "in_general": "Each meta-GGA is self-consistent on the ground state's structure and magnetic order, without spin–orbit coupling. In our tests against measured gaps, mean errors for s–p semiconductors and wide-gap insulators were: TASK +0.1 and −0.5 eV, mTASK +0.4 and +0.5, LAK −0.2 and −2.4, HLE17 −0.3 and −1.7, and r²SCAN −0.6 and −2.5. All were low for oxides with empty d shells, and TASK averaged −0.7 in oxides and fluorides. The tests of TASK, mTASK, LAK and HLE17 were in VASP. Here GPAW gives the levels, calling Libxc through a wrapper of our own, and our own scripts find the band edges. In GPAW's input, TASK's name is only a placeholder, in whose place that wrapper puts HLE17.", "caveats": ["HLE17's authors scaled its exchange and correlation empirically, partly to match semiconductors' measured band gaps, and this crystal may have been among those used."]}, "caution": "Some of these results are doubtful; see the notes after them.", "structure": {"cell": {"a": 7.964, "c": 4.509}, "sites": [["La", "2c", "1/3", "2/3", 0.25], ["Br", "6h", 0.3841, 0.086, 0.25]], "relaxed_in": "r²SCAN+rVV10", "starting_structure": "a measured one from the Crystallography Open Database"}, "values": {"band_gap_in_HLE17_in_eV": 1.99, "excess_of_the_least_direct_gap_over_the_band_gap_in_HLE17_in_eV": 0.05}, "notes_on_the_results": {"notes": ["Band gap in HLE17, by GPAW, on the structure that r²SCAN+rVV10 gave: 1.99 eV, indirect, from Γ to A. The least direct gap is 2.04 eV, at Γ.", "GPAW's PAW file for La is our own, made in PBEsol with 4s, 4p and 4d in the valence, since HLE17 contracts those shells, and the outer d and f levels depend on them. In HLE17 such files are untested against an all-electron program on any crystal. Where an edge lies in a flat f band, its place, and whether the gap is direct, are uncertain.", "HLE17's gap here is narrower than even r²SCAN+rVV10's, probably at least in part because it pulls the empty f levels of La too low.", "Band gap in r²SCAN+rVV10 itself, by our DFT code in the ground state: 3.61 eV, direct, at Γ."], "on_the_method": {"caveats": ["HLE17's gap here is narrower than even r²SCAN+rVV10's, probably at least in part because it pulls the empty f levels of La too low."]}}, "run_times": {"this_calculation": ["GPAW, HLE17 ground state and band-edge search, with the making of its PAW files (8 atoms, 45 k-points): 46 min on 4 vCPUs (AMD EPYC)."]}}